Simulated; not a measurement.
{"formula": "Sc3Pt4Al7", "space_group": "C2/m", "property": "optical response and colour of a metal", "method": {"name": "r²SCAN", "program": "dft", "known_error": "In our tests on 21 metals, its reflectance near 633 nm missed the measured one by 4 percentage points in the median, but by 19 to 28 in copper, TiN and AuAl₂, and in an earlier test by 38 in VN."}, "notes": ["The spectrum is that of independent particles, without local fields or spin–orbit coupling. The free electrons' damping isn't calculated, but taken as 0.1 eV. The transitions between bands are smeared by 0.1 eV, and their lifetimes, which would smooth peaks and dips, are left out.", "A reflectance is a flat surface's at normal incidence, and the colour is that of its mirror reflection in daylight. They and ε are means over polarisations. The film is free-standing and has that mean ε, and the sunlight is AM1.5G. The sphere is far smaller than the wavelength, and a value for a range is a mean over photon energy.", "The lowest plasmon is taken as the first energy at which ε₁ rises through zero with an ε₂ under 2, or under 5 if that zero is sharp. The strongest peak of energy loss can lie far higher. Over 8 eV ε₁ often grazes zero, so the plasmon can be many eV wide, and another zero could have counted. Its energy hasn't been tested against measurement."], "structure": {"cell": {"a": 15.106, "b": 4.187, "c": 9.248, "beta": 125.61}, "sites": [["Sc", "2a", 0, 0, 0], ["Sc", "4i", 0.3037, 0, 0.2995], ["Pt", "4i", 0.113, 0, 0.8372], ["Pt", "4i", 0.337, 0, 0.7228], ["Al", "2c", 0, 0, 0.5], ["Al", "4i", 0.1534, 0, 0.4191], ["Al", "4i", 0.3162, 0, 0.9733], ["Al", "4i", 0.494, 0, 0.6991]], "relaxed_in": "r²SCAN", "starting_structure": "a calculated one from the Alexandria database"}, "values": {"unscreened_plasma_energy_of_free_electrons_eV": 3.71, "least_unscreened_plasma_energy_over_polarisations_eV": 2.46, "polarisation_of_plasmon_and_onset": "in the direction in which the crystal conducts best", "lowest_plasmon_eV": 16.81, "interband_onset_eV": null, "reflectance_percent": {"450 nm": 49, "550 nm": 57, "633 nm": 62, "650 nm": 62}, "permittivity_at_633_nm": {"ε1": -7.3, "ε2": 20}, "interband_ε2": {"0.5 eV": 88, "0.75 eV": 53, "1 eV": 43, "1.25 eV": 34, "1.5 eV": 27, "2 eV": 18, "3 eV": 12, "5 eV": 8.5}, "plasmonic_quality_−ε1/ε2_at_633_nm": 0.37, "colour_CIELAB": {"L*": 80, "a*": 3, "b*": 8, "C*": 8}, "sunlight_absorbed_by_an_opaque_piece_percent": 38, "daylight_through_a_10_nm_film_percent": 28, "width_of_hyperbolic_range_eV": 0.0, "absorption_of_a_small_sphere_in_water_um2_per_um3": {"400 to 700 nm": 19, "700 to 1350 nm": 4.7}, "mean_interband_ε2_from_800_to_2500_nm": 45}, "ground_state": {"method": "r²SCAN", "program": "dft", "energy_above_hull_meV_per_atom": 56, "magnetic_order": "none"}, "notes_on_the_results": {"notes": ["The free electrons' plasma energy is 3.71 eV (4.9 along b, 3.4 nearly perpendicular to the bc plane and 2.5 at 5° from c). The plasmon is given for light polarised in the direction in which the crystal conducts best. That polarisation's ε₁ first rises through zero at 3.37 eV, but with an ε₂ of 9.4 that is too damped to count as a plasmon. The lowest zero that is sharp, or has little loss, is the plasmon at 16.81 eV.", "For light polarised in the direction in which the crystal conducts best, the ε₂ of the transitions between bands is already over 1 at 0.3 eV, the lowest energy that is looked at, so no onset is given. A clear window, in which it stays under 1 just above the plasmon, is looked for only where the plasmon lies under 5 eV.", "At 633 nm, depending on the polarisation, the reflectance runs from 61 to 63%, a contrast of 2 points.", "The absorption of a small sphere of it in water has no strong, clear peak between 0.5 and 5 eV, but rises to 61 μm² per μm³ by 5 eV. The sphere's plasmon needs ε₁ near −3.5 and a small ε₂.", "From 3.37 eV to 4.13 eV, ε₁ is negative for one polarisation and positive for another, and that is the widest of several such stretches. But to count as hyperbolic it has to be larger in size than ε₂ in both, and no such range is 0.05 eV wide. Within that stretch it comes nearest at 3.80 eV, where ε is −2.4 + 11i at 62° from c and 1.5 + 10i along b."]}, "run_times": {"this_property": ["r²SCAN single point with independent-particle optics (14 atoms, 288 k-points, 171 bands, k·p interpolation between the k-points): 55 s on 16 vCPUs (AMD EPYC)."]}}